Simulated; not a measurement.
{"series": "A free film of a compound in the phase antipolar orthorhombic (Pbca) with (211) faces, 5 layers of cations thick, at its crystal's own lattice, with 4 × (H2O taken up) on each face of the cell", "what_changes": "the compound", "about": "These values are gathered from the members' own records, and the series may have further members that aren't given here. A pair of members is compared in the methods that have both. The methods disagree on it if two put it in opposite orders, each by more than any stated margin, and it's otherwise too close to tell if one is within that margin. Signs are counted likewise. A percentage is null where the mean size is within the margin. Agreement between methods doesn't show that they're right.", "quantities": [{"quantity": "the mean surface energy of its two faces, against free H2O at 0 K, in J/m²", "methods_and_checks": ["Single points, in VASP unless another code is named, on r²SCAN+rVV10 structures that the learned potential PET-MAD searched, at 0 K with static nuclei. One-shot HSE06 is HSE06's energy and levels on r²SCAN+rVV10's orbitals, without self-consistency. r²SCAN+rVV10's adsorption energies of water, with no vibrations, against 10 heats measured on oxides' powders: 39% off on average (our mark is 25%), and 10 are too large in size; the changes between them are 59% off (mark 50%), and 26 of 33 go the right way. This missed our marks. r²SCAN+rVV10's adsorption energies of water and ammonia, with no vibrations, against 6 from thermal desorption off single faces of TiO2 and MgO: 24% off on average (our mark is 25%), and 5 are too large in size; the changes between them are 40% off (mark 50%), and 6 of 6 go the right way. This met our marks. r²SCAN+rVV10's surface energies with water, against 7 measured on powders: 62% off on average (our mark is 25%), and 0 are too large in size; the changes between them are 92% off (mark 50%), and 13 of 17 go the right way. This missed our marks. A search with twice the effort, from another seed, found a lower form, by over 0.02 J/m², in 3 of 34 films with an ending or moved ions that keep their phase. The largest gain was 0.09 J/m², or 8% of their mean surface energy. The records give the forms so found, but a film with no such start may have missed as much."], "members": [{"member": "HfO2", "r²SCAN+rVV10": 0.509, "r²SCAN": 0.361, "PBEsol": 0.292, "LDA": 0.24, "one-shot HSE06": 0.365}, {"member": "ZrO2", "r²SCAN+rVV10": 0.429, "r²SCAN": 0.305, "PBEsol": 0.266, "LDA": 0.203, "one-shot HSE06": 0.347}, {"member": "Hf0.5Zr0.5O2", "r²SCAN+rVV10": 0.472, "r²SCAN": 0.335, "PBEsol": 0.282, "LDA": 0.225, "one-shot HSE06": 0.359}], "agreement": {"margin": 0.02, "all methods": {"on_each_member's_sign": {"agree": 3, "disagree": 0}, "on_each_pair's_order": {"agree": 0, "disagree": 0, "too_close_to_tell": 3}}, "r²SCAN against r²SCAN+rVV10": {"on_each_member's_sign": {"agree": 3, "disagree": 0}, "on_each_pair's_order": {"agree": 3, "disagree": 0}, "mean_difference": -0.136, "mean_absolute_difference_as_percent_of_the_mean_size": 29.0, "mean_absolute_difference_in_changes_between_members_as_percent_of_their_mean_size": 30.0}, "PBEsol against r²SCAN+rVV10": {"on_each_member's_sign": {"agree": 3, "disagree": 0}, "on_each_pair's_order": {"agree": 1, "disagree": 0, "too_close_to_tell": 2}, "mean_difference": -0.19, "mean_absolute_difference_as_percent_of_the_mean_size": 40.4, "mean_absolute_difference_in_changes_between_members_as_percent_of_their_mean_size": 67.5}, "LDA against r²SCAN+rVV10": {"on_each_member's_sign": {"agree": 3, "disagree": 0}, "on_each_pair's_order": {"agree": 2, "disagree": 0, "too_close_to_tell": 1}, "mean_difference": -0.247, "mean_absolute_difference_as_percent_of_the_mean_size": 52.6, "mean_absolute_difference_in_changes_between_members_as_percent_of_their_mean_size": 53.8}, "one-shot HSE06 against r²SCAN+rVV10": {"on_each_member's_sign": {"agree": 3, "disagree": 0}, "on_each_pair's_order": {"agree": 0, "disagree": 0, "too_close_to_tell": 3}, "mean_difference": -0.113, "mean_absolute_difference_as_percent_of_the_mean_size": 24.0, "mean_absolute_difference_in_changes_between_members_as_percent_of_their_mean_size": 77.5}}}, {"quantity": "the film's energy over the compound's usual crystal, against free H2O at 0 K, in meV per cation", "methods_and_checks": ["Single points, in VASP unless another code is named, on r²SCAN+rVV10 structures that the learned potential PET-MAD searched, at 0 K with static nuclei. One-shot HSE06 is HSE06's energy and levels on r²SCAN+rVV10's orbitals, without self-consistency. r²SCAN+rVV10's adsorption energies of water, with no vibrations, against 10 heats measured on oxides' powders: 39% off on average (our mark is 25%), and 10 are too large in size; the changes between them are 59% off (mark 50%), and 26 of 33 go the right way. This missed our marks. r²SCAN+rVV10's adsorption energies of water and ammonia, with no vibrations, against 6 from thermal desorption off single faces of TiO2 and MgO: 24% off on average (our mark is 25%), and 5 are too large in size; the changes between them are 40% off (mark 50%), and 6 of 6 go the right way. This met our marks. r²SCAN+rVV10's surface energies with water, against 7 measured on powders: 62% off on average (our mark is 25%), and 0 are too large in size; the changes between them are 92% off (mark 50%), and 13 of 17 go the right way. This missed our marks. A search with twice the effort, from another seed, found a lower form, by over 0.02 J/m², in 3 of 34 films with an ending or moved ions that keep their phase. The largest gain was 0.09 J/m², or 8% of their mean surface energy. The records give the forms so found, but a film with no such start may have missed as much."], "members": [{"member": "HfO2", "r²SCAN+rVV10": 166.1, "r²SCAN": 144.9, "PBEsol": 123.9, "LDA": 96.1, "one-shot HSE06": 158.8}, {"member": "ZrO2", "r²SCAN+rVV10": 142.9, "r²SCAN": 126.4, "PBEsol": 116.6, "LDA": 84.1, "one-shot HSE06": 153.1}, {"member": "Hf0.5Zr0.5O2", "r²SCAN+rVV10": 154.5, "r²SCAN": 135.4, "PBEsol": 120.3, "LDA": 90.3, "one-shot HSE06": 155.9}], "agreement": {"margin": 3.0, "all methods": {"on_each_member's_sign": {"agree": 3, "disagree": 0}, "on_each_pair's_order": {"agree": 1, "disagree": 0, "too_close_to_tell": 2}}, "r²SCAN against r²SCAN+rVV10": {"on_each_member's_sign": {"agree": 3, "disagree": 0}, "on_each_pair's_order": {"agree": 3, "disagree": 0}, "mean_difference": -18.9, "mean_absolute_difference_as_percent_of_the_mean_size": 12.3, "mean_absolute_difference_in_changes_between_members_as_percent_of_their_mean_size": 20.3}, "PBEsol against r²SCAN+rVV10": {"on_each_member's_sign": {"agree": 3, "disagree": 0}, "on_each_pair's_order": {"agree": 3, "disagree": 0}, "mean_difference": -34.2, "mean_absolute_difference_as_percent_of_the_mean_size": 22.2, "mean_absolute_difference_in_changes_between_members_as_percent_of_their_mean_size": 68.5}, "LDA against r²SCAN+rVV10": {"on_each_member's_sign": {"agree": 3, "disagree": 0}, "on_each_pair's_order": {"agree": 3, "disagree": 0}, "mean_difference": -64.3, "mean_absolute_difference_as_percent_of_the_mean_size": 41.6, "mean_absolute_difference_in_changes_between_members_as_percent_of_their_mean_size": 48.3}, "one-shot HSE06 against r²SCAN+rVV10": {"on_each_member's_sign": {"agree": 3, "disagree": 0}, "on_each_pair's_order": {"agree": 1, "disagree": 0, "too_close_to_tell": 2}, "mean_difference": 1.43, "mean_absolute_difference_as_percent_of_the_mean_size": 4.1, "mean_absolute_difference_in_changes_between_members_as_percent_of_their_mean_size": 75.4}}}, {"quantity": "the film's gap, in eV", "methods_and_checks": ["Single points, in VASP unless another code is named, on r²SCAN+rVV10 structures that the learned potential PET-MAD searched, at 0 K with static nuclei. One-shot HSE06 is HSE06's energy and levels on r²SCAN+rVV10's orbitals, without self-consistency. The crystals' ionisation energies in HSE06, one-shot or self-consistent, against 9 from photoemission on oxides and GaN: 7% off on average (our mark is 10%), and 3 are too large in size; the changes between them are 71% off (mark 50%), and 24 of 27 go the right way. This missed our marks. A search with twice the effort, from another seed, found a lower form, by over 0.02 J/m², in 3 of 34 films with an ending or moved ions that keep their phase. The largest gain was 0.09 J/m², or 8% of their mean surface energy. The records give the forms so found, but a film with no such start may have missed as much. With hydrogen on the faces, the levels depend on which of several nearly tied arrangements is lowest. In 33 of our first 94 watered films with several forms, those within 0.1 eV of each other differed by over 0.5 eV in the vacuum's step, and by up to 1.9 eV, or 30% of an ionisation energy. One-shot gaps are wider than self-consistent ones by 10% in TiO2, 32% in CeO2, and within 5% of them in our other compounds that had both."], "members": [{"member": "HfO2", "r²SCAN+rVV10": 4.75, "one-shot HSE06": 6.0}, {"member": "ZrO2", "r²SCAN+rVV10": 4.42, "one-shot HSE06": 5.64}, {"member": "Hf0.5Zr0.5O2", "r²SCAN+rVV10": 4.39, "one-shot HSE06": 5.63}], "agreement": {"margin": 0.05, "one-shot HSE06 against r²SCAN+rVV10": {"on_each_member's_sign": {"agree": 3, "disagree": 0}, "on_each_pair's_order": {"agree": 2, "disagree": 0, "too_close_to_tell": 1}, "mean_difference": 1.24, "mean_absolute_difference_as_percent_of_the_mean_size": 27.4, "mean_absolute_difference_in_changes_between_members_as_percent_of_their_mean_size": 8.3}}}, {"quantity": "the crystal's ionisation energy through the film's faces, as their mean, in eV", "methods_and_checks": ["Single points, in VASP unless another code is named, on r²SCAN+rVV10 structures that the learned potential PET-MAD searched, at 0 K with static nuclei. One-shot HSE06 is HSE06's energy and levels on r²SCAN+rVV10's orbitals, without self-consistency. The crystals' ionisation energies in HSE06, one-shot or self-consistent, against 9 from photoemission on oxides and GaN: 7% off on average (our mark is 10%), and 3 are too large in size; the changes between them are 71% off (mark 50%), and 24 of 27 go the right way. This missed our marks. A search with twice the effort, from another seed, found a lower form, by over 0.02 J/m², in 3 of 34 films with an ending or moved ions that keep their phase. The largest gain was 0.09 J/m², or 8% of their mean surface energy. The records give the forms so found, but a film with no such start may have missed as much. With hydrogen on the faces, the levels depend on which of several nearly tied arrangements is lowest. In 33 of our first 94 watered films with several forms, those within 0.1 eV of each other differed by over 0.5 eV in the vacuum's step, and by up to 1.9 eV, or 30% of an ionisation energy. One-shot gaps are wider than self-consistent ones by 10% in TiO2, 32% in CeO2, and within 5% of them in our other compounds that had both."], "members": [{"member": "HfO2", "r²SCAN+rVV10": 6.77, "one-shot HSE06": 7.53}, {"member": "ZrO2", "r²SCAN+rVV10": 6.42, "one-shot HSE06": 7.17}, {"member": "Hf0.5Zr0.5O2", "r²SCAN+rVV10": 6.58, "one-shot HSE06": 7.33}], "agreement": {"margin": 0.05, "one-shot HSE06 against r²SCAN+rVV10": {"on_each_member's_sign": {"agree": 3, "disagree": 0}, "on_each_pair's_order": {"agree": 3, "disagree": 0}, "mean_difference": 0.753, "mean_absolute_difference_as_percent_of_the_mean_size": 11.4, "mean_absolute_difference_in_changes_between_members_as_percent_of_their_mean_size": 2.9}}}, {"quantity": "the energy of the change from the bare film, against free H2O at 0 K, in eV for each (H2O taken up)", "methods_and_checks": ["Single points, in VASP unless another code is named, on r²SCAN+rVV10 structures that the learned potential PET-MAD searched, at 0 K with static nuclei. One-shot HSE06 is HSE06's energy and levels on r²SCAN+rVV10's orbitals, without self-consistency. r²SCAN+rVV10's adsorption energies of water, with no vibrations, against 10 heats measured on oxides' powders: 39% off on average (our mark is 25%), and 10 are too large in size; the changes between them are 59% off (mark 50%), and 26 of 33 go the right way. This missed our marks. r²SCAN+rVV10's adsorption energies of water and ammonia, with no vibrations, against 6 from thermal desorption off single faces of TiO2 and MgO: 24% off on average (our mark is 25%), and 5 are too large in size; the changes between them are 40% off (mark 50%), and 6 of 6 go the right way. This met our marks. r²SCAN+rVV10's surface energies with water, against 7 measured on powders: 62% off on average (our mark is 25%), and 0 are too large in size; the changes between them are 92% off (mark 50%), and 13 of 17 go the right way. This missed our marks. A search with twice the effort, from another seed, found a lower form, by over 0.02 J/m², in 3 of 34 films with an ending or moved ions that keep their phase. The largest gain was 0.09 J/m², or 8% of their mean surface energy. The records give the forms so found, but a film with no such start may have missed as much."], "members": [{"member": "HfO2", "r²SCAN+rVV10": -1.577, "r²SCAN": -1.418, "PBEsol": -1.404, "LDA": -1.825, "one-shot HSE06": -1.22}, {"member": "ZrO2", "r²SCAN+rVV10": -1.5, "r²SCAN": -1.334, "PBEsol": -1.317, "LDA": -1.75, "one-shot HSE06": -1.136}, {"member": "Hf0.5Zr0.5O2", "r²SCAN+rVV10": -1.529, "r²SCAN": -1.367, "PBEsol": -1.353, "LDA": -1.78, "one-shot HSE06": -1.173}], "agreement": {"margin": 0.03, "all methods": {"on_each_member's_sign": {"agree": 3, "disagree": 0}, "on_each_pair's_order": {"agree": 2, "disagree": 0, "too_close_to_tell": 1}}, "r²SCAN against r²SCAN+rVV10": {"on_each_member's_sign": {"agree": 3, "disagree": 0}, "on_each_pair's_order": {"agree": 2, "disagree": 0, "too_close_to_tell": 1}, "mean_difference": 0.162, "mean_absolute_difference_as_percent_of_the_mean_size": 10.6, "mean_absolute_difference_in_changes_between_members_as_percent_of_their_mean_size": 9.1}, "PBEsol against r²SCAN+rVV10": {"on_each_member's_sign": {"agree": 3, "disagree": 0}, "on_each_pair's_order": {"agree": 2, "disagree": 0, "too_close_to_tell": 1}, "mean_difference": 0.177, "mean_absolute_difference_as_percent_of_the_mean_size": 11.6, "mean_absolute_difference_in_changes_between_members_as_percent_of_their_mean_size": 13.0}, "LDA against r²SCAN+rVV10": {"on_each_member's_sign": {"agree": 3, "disagree": 0}, "on_each_pair's_order": {"agree": 2, "disagree": 0, "too_close_to_tell": 1}, "mean_difference": -0.25, "mean_absolute_difference_as_percent_of_the_mean_size": 16.3, "mean_absolute_difference_in_changes_between_members_as_percent_of_their_mean_size": 3.9}, "one-shot HSE06 against r²SCAN+rVV10": {"on_each_member's_sign": {"agree": 3, "disagree": 0}, "on_each_pair's_order": {"agree": 2, "disagree": 0, "too_close_to_tell": 1}, "mean_difference": 0.359, "mean_absolute_difference_as_percent_of_the_mean_size": 23.4, "mean_absolute_difference_in_changes_between_members_as_percent_of_their_mean_size": 10.4}}}, {"quantity": "the mean surface stress, in N/m", "methods_and_checks": ["Single points, in VASP unless another code is named, on r²SCAN+rVV10 structures that the learned potential PET-MAD searched, at 0 K with static nuclei. One-shot HSE06 is HSE06's energy and levels on r²SCAN+rVV10's orbitals, without self-consistency. It hasn't been checked against measurements. A search with twice the effort, from another seed, found a lower form, by over 0.02 J/m², in 3 of 34 films with an ending or moved ions that keep their phase. The largest gain was 0.09 J/m², or 8% of their mean surface energy. The records give the forms so found, but a film with no such start may have missed as much."], "members": [{"member": "HfO2", "r²SCAN+rVV10": 2.53}, {"member": "ZrO2", "r²SCAN+rVV10": 2.38}, {"member": "Hf0.5Zr0.5O2", "r²SCAN+rVV10": 2.49}]}]}